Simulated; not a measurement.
{"property": "core-level binding energies and their shifts (XPS)", "surface": "bare Ru(0001)", "species": "HNEtMe (ethylmethylamine), adsorbed whole. Its N is bonded to 1 Ru of the surface.", "structure_from": "r²SCAN+rVV10 in our DFT code relaxed it, after a search with a learned potential. It's the lowest structure found in which the adsorbate stays whole, and its reactions, which may lead lower, weren't searched for. In that functional it lies at -1.63 eV from the clean slab and the free adsorbate.", "series": ["Core levels after adsorption of the secondary amines on bare Ru(0001), changing the alkyl groups", "Core levels after adsorption of HNEtMe on the close-packed faces of bare metals, changing the metal", "Core levels after adsorption of HNEtMe on the metals, nitrides and oxides that meet in selective deposition, changing the surface", "Core levels after adsorption of HNEtMe on Ru(0001), changing how the surface is ended"], "slab": "The slab was cut from the bulk crystal, with 4 atomic layers. The lowest 2 are held at the bulk's places. Here its cell has 64 Ru, 3 C, N and 9 H in all, on 1.01 nm², which makes 0.99 of the added species per nm².", "definition": "A binding energy is the energy that takes one electron out of that atom's core shell, with the other electrons relaxed and the nuclei held, as in the main line of an X-ray photoelectron spectrum (XPS). It counts from the Fermi level. For a shift from a gas, the clean face's work function is added. A shift is this line less the other, so that a positive one is a higher binding energy. Its initial-state part is the change in the depth of the shell's Kohn–Sham level without a hole, and its final-state part is the rest, which is negative where the hole is better screened. Satellites, multiplets and vibrations are left out.", "method": "Plane-wave PAW DFT in VASP 6.6.1, in r²SCAN, RPBE and PBEsol, all on that one structure, with a cutoff of 450 eV, real-space projectors, Gaussian smearing of 0.15 eV, a shifted 3×3 mesh, and the Coulomb kernel cut off across the vacuum. The PAW files are Ru, C, N_GW and H. Each energy is the difference of two self-consistent total energies, with and without the hole (ΔSCF). The hole is spherical and has no spin, and the rest of the core is frozen. The runs have no spin. The electron goes to the Fermi level. Our own classical correction, for a charge and its mirror image with the calculated dipole, takes out the repulsion of the hole's periodic images. Charges are Bader's, from critic2, and count the hole's own. They're only a rough guide to a shift, since a hole makes its atom's basin swell, and the border between two atoms of one element moves easily. So a species' gain of Bader electrons overstates what the hole draws from the slab, most of all where its atom is bonded to the surface. A bond here is a distance within about 0.4 Å of the sum of two covalent radii.", "scale": "The calculation gives only differences, so each functional is made to match one measured line of each element, which no shift depends on: N 1s at 405.52 eV in NH3 gas (as given by Jana and Herbert, 2023); C 1s at 290.84 eV in CH4 gas (as given by Wang and Chong, 2025); Ru 3d5/2 at 280 eV from the Fermi level in ruthenium (as given by the X-Ray Data Booklet).", "known_errors": "Our lab check was on faces of metals, clean and with atoms or small molecules. r²SCAN missed 19 measured shifts of the substrate's own top atoms by 0.07 eV on average, or 20% of their mean size (RPBE by 0.06 eV and PBEsol by 0.06 eV), and by 0.1 at most, and had the right sign in 15 of the 15 of 0.2 eV or more. It missed 34 binding energies by 0.20 eV on average, or 0.05% (RPBE by 0.26 eV and PBEsol by 0.27 eV), and by 0.7 at most. In a change of those from one species or surface to another it missed by 0.29 eV, or 23% of the changes' mean size. That met our own marks. It had no case like this one, with such a species on this sort of substrate, so these values' errors may be larger. On the molecules by which we chose the PAW files, r²SCAN's shifts differed on average from those of all-electron PySCF, whose whole core relaxes, by 0.04 eV for N (1%; 8 molecules; 0.02 eV in the final-state part alone), 0.05 eV for C (1%; 10 molecules; 0.03 eV in the final-state part alone) and 0.34 eV for Ru (5%; 3 molecules; 0.07 eV in the final-state part alone). In tests on Al, Cu or Ru, a line moved by 0.02 eV on average and 0.07 at most with the holes twice as far apart, at the same coverage (6 holes, in PBEsol); by 0.01 eV on average and 0.02 at most with a finer k-mesh (6 holes, in PBEsol); by 0.04 eV on average and 0.14 at most with a cutoff of 600 eV and exact projectors (6 holes, in r²SCAN). At the top of a tall species the holes' distance moved one by 0.11 eV. No thicker slab of a metal was tested. No shift of a surface species from a free molecule was checked against measurements, and such a one also has the error of the face's vacuum level. The lines are for this coverage, and include the field of the species in the other cells. In three PBEsol tests outside metals, a quarter of the coverage moved a line by 0.14 to 0.37 eV, or 14 to 27% of the species' change to the vacuum level. A line also depends on its structure: bonds 0.02 Å shorter moved one molecule's Hf 4f by 0.22 eV.", "substrate": {"about": "Its own lines are of a hole in a supercell of 96 atoms of the bulk crystal, at the slab's calculated lattice. The scales' crystals have lattices of their own, so even a pure metal's line can differ a little from the one that sets its scale.", "binding_energy_eV": {"Ru 3d5/2": {"r²SCAN": 279.99, "RPBE": 280.0, "PBEsol": 279.99}}, "clean_face's_work_function_eV": {"r²SCAN": 5.05, "RPBE": 4.87, "PBEsol": 5.17}, "work_function_with_the_species_in_r²SCAN_eV": 3.87}, "lines": [{"line": "N 1s", "atom": "N1", "which_is": "N in HNEtMe, bonded to H and 2 C, and to Ru of the surface", "atoms_like_it_with_itself": 1, "bond_lengths_ang": {"H": [1.02], "C": [1.47, 1.49], "surface Ru": [2.24]}, "height_over_the_clean_face's_outermost_heavy_atom_ang": 2.3, "binding_energy_eV": {"r²SCAN": 399.73, "RPBE": 399.74, "PBEsol": 399.76}, "shifts": [{"from": "free HNEtMe's N bonded to H and 2 C", "eV": {"r²SCAN": 0.13, "RPBE": 0.0, "PBEsol": 0.2}, "initial-state_part_in_r²SCAN_eV": 3.14, "final-state_part_in_r²SCAN_eV": -3.01}], "in_r²SCAN": {"bader_charge_without_and_with_the_hole_e": [-1.14, -1.21], "species'_gain_of_bader_electrons_with_the_hole": 0.47, "correction_for_the_hole's_images_already_included_eV": -0.03}}, {"line": "C 1s", "atom": "C2", "which_is": "C in HNEtMe, bonded to 3 H and N", "atoms_like_it_with_itself": 1, "bond_lengths_ang": {"H": [1.09, 1.09, 1.1], "N": [1.47]}, "height_over_the_clean_face's_outermost_heavy_atom_ang": 3.0, "binding_energy_eV": {"r²SCAN": 285.61, "RPBE": 285.57, "PBEsol": 285.46}, "shifts": [{"from": "free HNEtMe's C bonded to 3 H and N", "eV": {"r²SCAN": -0.65, "RPBE": -0.82, "PBEsol": -0.68}, "initial-state_part_in_r²SCAN_eV": 1.84, "final-state_part_in_r²SCAN_eV": -2.49}], "in_r²SCAN": {"bader_charge_without_and_with_the_hole_e": [0.28, -0.81], "species'_gain_of_bader_electrons_with_the_hole": 0.41, "correction_for_the_hole's_images_already_included_eV": -0.05}}, {"line": "C 1s", "atom": "C3", "which_is": "C in HNEtMe, bonded to 2 H, N and C", "atoms_like_it_with_itself": 1, "bond_lengths_ang": {"H": [1.1, 1.1], "N": [1.49], "C": [1.51]}, "height_over_the_clean_face's_outermost_heavy_atom_ang": 3.0, "binding_energy_eV": {"r²SCAN": 285.76, "RPBE": 285.72, "PBEsol": 285.65}, "shifts": [{"from": "free HNEtMe's C bonded to 2 H, N and C", "eV": {"r²SCAN": -0.51, "RPBE": -0.67, "PBEsol": -0.54}, "initial-state_part_in_r²SCAN_eV": 1.93, "final-state_part_in_r²SCAN_eV": -2.44}], "in_r²SCAN": {"bader_charge_without_and_with_the_hole_e": [0.32, -0.77], "species'_gain_of_bader_electrons_with_the_hole": 0.42, "correction_for_the_hole's_images_already_included_eV": -0.06}}, {"line": "C 1s", "atom": "C4", "which_is": "C in HNEtMe, bonded to 3 H and C", "atoms_like_it_with_itself": 1, "bond_lengths_ang": {"H": [1.09, 1.09, 1.11], "C": [1.51]}, "height_over_the_clean_face's_outermost_heavy_atom_ang": 3.2, "binding_energy_eV": {"r²SCAN": 284.69, "RPBE": 284.68, "PBEsol": 284.57}, "shifts": [{"from": "free HNEtMe's C bonded to 3 H and C", "eV": {"r²SCAN": -0.85, "RPBE": -1.01, "PBEsol": -0.88}, "initial-state_part_in_r²SCAN_eV": 1.66, "final-state_part_in_r²SCAN_eV": -2.51}], "in_r²SCAN": {"bader_charge_without_and_with_the_hole_e": [0.02, -1.12], "species'_gain_of_bader_electrons_with_the_hole": 0.38, "correction_for_the_hole's_images_already_included_eV": -0.08}}, {"line": "Ru 3d5/2", "atom": "Ru5", "which_is": "surface Ru bonded to 9 Ru, and to N of the species", "atoms_like_it_with_itself": 1, "bond_lengths_ang": {"Ru": "2.62 to 2.73", "species N": [2.24]}, "height_over_the_clean_face's_outermost_heavy_atom_ang": 0.1, "binding_energy_eV": {"r²SCAN": 279.82, "RPBE": 279.82, "PBEsol": 279.85}, "shifts": [{"from": "the substrate's own line", "eV": {"r²SCAN": -0.18, "RPBE": -0.18, "PBEsol": -0.14}, "initial-state_part_in_r²SCAN_eV": -0.15, "final-state_part_in_r²SCAN_eV": -0.03}], "in_r²SCAN": {"bader_charge_without_and_with_the_hole_e": [0.1, -0.18], "correction_for_the_hole's_images_already_included_eV": 0.0}}], "agreement_of_the_functionals": {"shifts_whose_sign_they_agree_on": 4, "shifts_whose_sign_they_disagree_on": 0, "other_shifts_within_0.1_eV_of_zero_in_one_or_more": 1, "their_mean_span": "0.14 eV, or 31% of the shifts' mean size"}, "clean_face's_top_atoms'_binding_energies_in_r²SCAN_eV": ["Ru bonded to 9 Ru, 0.0 Å deep: 279.65", "Ru bonded to 12 Ru, 2.0 Å deep: 280.16"], "structure": {"about": "In Å, with z along the outward normal. The atoms with lines are numbered, and the rest of the species and the slab's nearest atoms follow.", "cell_ang": [[10.788, 0.0, 0.0], [-5.394, 9.343, 0.0], [0.0, 0.0, 21.0]], "atoms": ["N1 0.00 0.00 0.00", "C2 -0.98 -0.85 0.69", "C3 0.21 1.29 0.71", "C4 -1.06 2.09 0.89", "Ru5 -0.13 0.05 -2.23", "H -0.82 3.10 1.22", "H -1.75 1.64 1.61", "H -1.62 2.18 -0.06", "H 0.95 1.86 0.14", "H 0.65 1.07 1.70", "H 0.90 -0.49 0.03", "H -1.99 -0.47 0.52", "H -0.93 -1.87 0.28", "H -0.78 -0.89 1.77", "Ru -1.49 2.40 -2.31", "Ru 1.24 2.40 -2.31", "Ru -1.47 0.82 -4.35", "Ru -0.12 -1.51 -4.35", "Ru 1.22 0.82 -4.36", "Ru -1.48 -2.31 -2.31", "Ru -2.85 0.05 -2.32", "Ru 1.24 -2.31 -2.32", "Ru 2.60 0.05 -2.32", "Ru -4.18 2.38 -2.31"]}, "run_times": ["the ground state of a slab in VASP, in PBEsol and then RPBE and then r²SCAN (77 atoms): 1,318 s on 16 vCPUs (Intel Xeon).", "a core hole of a slab in VASP, in PBEsol and then RPBE and then r²SCAN, 5 runs (77 atoms): 1,042 to 1,644 s each on 16 vCPUs (AMD EPYC, Intel Xeon)."]}